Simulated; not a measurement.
{"formula": "Hf3PN6", "space_group": "Cmc2_1", "property": "phonon spectrum", "method": {"name": "harmonic phonons by finite displacements in r²SCAN", "program": "Our DFT code for the forces and phonopy 4.13 for the interpolation, with our own scripts for the force constants and sums", "known_error": "In our tests of r²SCAN, 11 of 136 crystals with a measured structure had an imaginary mode, and in 7 crystals whose lowest mode was at 20i to 73i cm⁻¹, VASP's lay within 9 cm⁻¹ of it."}, "notes": ["The force constants are from frozen waves at 6 distinct wavevectors, on a superlattice that is at least 9 Å across.", "The electrons are smeared by 0.15 eV, which weakens any anomaly that comes from the Fermi surface.", "The zone's boundary is listed only where a wave doubles the cell.", "In a metal an imaginary mode can depend on the functional: in our test on a compound without moments, one of about 70i cm⁻¹ in r²SCAN was a real 75 in PBEsol.", "The k-points can move a metal's low modes far: in our tests a denser mesh raised one by half in one metal, and made a large imaginary one real in another.", "The dispersion's lines are in the reciprocal axes of the conventional cell, and run from Γ up to the wave that doubles the primitive cell. A point with * is interpolated, which is least sure for the lowest branches, and can make a real mode imaginary. On a superlattice under 10 Å across, a low mode with * can be off by half or more, as one was in our test of HfVGe. A mode with * that lies below the lowest calculated one may be the interpolation's own error.", "A negative frequency is an imaginary one.", "Wavevectors q are in the reciprocal axes of the conventional cell. After ≡ comes the shortest equivalent one.", "The values leave out spin–orbit coupling."], "caution": "Some of these results are doubtful; see the notes after them.", "structure": {"cell": {"a": 8.611, "b": 10.758, "c": 4.886}, "sites": [["Hf", "4a", 0, 0.1068, 0], ["Hf", "8b", 0.187, 0.392, 0.0475], ["P", "4a", 0, 0.3035, 0.5927], ["N", "4a", 0, 0.2891, 0.2629], ["N", "4a", 0, 0.4467, 0.7186], ["N", "8b", 0.1514, 0.2392, 0.7415], ["N", "8b", 0.1604, 0.0121, 0.2845]], "relaxed_in": "r²SCAN", "starting_structure": "a calculated one from the Alexandria database"}, "values": {"has_imaginary_modes": true, "most_imaginary_frequency_cm-1": -185, "most_imaginary_at": "q = (0, 0, 1/2)", "highest_frequency_cm-1": 981, "optical_frequencies_at_gamma_cm-1": [89, 110, 119, 120, 120, 122, 139, 141, 144, 147, 156, 168, 184, 188, 214, 262, 263, 275, 299, 325, 339, 352, 369, 371, 377, 395, 424, 447, 451, 451, 461, 474, 482, 524, 532, 540, 544, 549, 561, 573, 598, 619, 642, 643, 654, 654, 662, 704, 709, 861, 876, 888, 913, 917, 917, 948, 963], "frequencies_at_zone_boundary_cm-1": {"q = (0, 0, 1/2)": [-185, -185, -131, -131, 85, 85, 99, 99, 104, 104, 139, 139, 144, 144, 149, 149, 178, 178, 260, 260, 295, 295, 306, 306, 339, 339, 347, 347, 371, 371, 403, 403, 411, 411, 460, 460, 465, 465, 539, 539, 540, 540, 593, 593, 594, 594, 635, 635, 652, 652, 689, 689, 869, 869, 900, 900, 921, 921, 979, 979], "q = (1, 0, 1/2)": [-179, -179, -142, -142, 90, 90, 105, 105, 120, 120, 137, 137, 147, 147, 158, 158, 185, 185, 268, 268, 299, 299, 302, 302, 333, 333, 347, 347, 359, 359, 390, 390, 424, 424, 492, 492, 494, 494, 513, 513, 548, 548, 587, 587, 593, 593, 632, 632, 651, 651, 680, 680, 875, 875, 900, 900, 924, 924, 981, 981], "q = (1/2, 1/2, 1/2)": [-170, -170, -152, -152, 87, 87, 107, 107, 122, 122, 135, 135, 147, 147, 150, 150, 179, 179, 267, 267, 301, 301, 310, 310, 323, 323, 357, 357, 373, 373, 393, 393, 424, 424, 470, 470, 479, 479, 526, 526, 545, 545, 591, 591, 596, 596, 615, 615, 661, 661, 687, 687, 870, 870, 901, 901, 923, 923, 981, 981], "q = (1, 0, 0) ≡ (0, 1, 0)": [43, 86, 86, 96, 105, 108, 114, 122, 123, 129, 130, 139, 142, 157, 168, 171, 184, 207, 238, 282, 283, 301, 313, 317, 317, 354, 368, 368, 421, 435, 454, 474, 474, 476, 497, 514, 518, 536, 536, 540, 552, 573, 592, 611, 613, 637, 650, 664, 668, 673, 675, 701, 875, 884, 887, 914, 919, 932, 948, 959], "q = (1/2, 1/2, 0)": [76, 76, 81, 82, 97, 108, 111, 120, 130, 133, 139, 140, 153, 158, 161, 182, 183, 193, 272, 279, 282, 322, 326, 332, 335, 361, 363, 374, 404, 442, 452, 457, 461, 475, 494, 505, 513, 529, 540, 547, 564, 566, 581, 601, 616, 626, 636, 648, 667, 680, 693, 708, 864, 879, 907, 910, 916, 926, 950, 956]}, "dispersion_cm-1": {"(ζ, 0, 0)": {"ζ = 0": [0, 0, 0, 89, 110, 119, 120, 120, 122, 139, 141, 144, 147, 156, 168, 184, 188, 214, 262, 263, 275, 299, 325, 339, 352, 369, 371, 377, 395, 424, 447, 451, 451, 461, 474, 482, 524, 532, 540, 544, 549, 561, 573, 598, 619, 642, 643, 654, 654, 662, 704, 709, 861, 876, 888, 913, 917, 917, 948, 963], "ζ = 1/2*": [47, 62, 97, 99, 101, 102, 106, 131, 132, 134, 135, 142, 145, 161, 166, 171, 185, 194, 275, 279, 281, 303, 336, 337, 343, 346, 358, 376, 414, 438, 455, 459, 467, 477, 488, 492, 530, 533, 538, 547, 554, 557, 598, 601, 616, 618, 635, 653, 666, 678, 695, 707, 866, 880, 909, 910, 914, 925, 951, 956], "ζ = 1": [43, 86, 86, 96, 105, 108, 114, 122, 123, 129, 130, 139, 142, 157, 168, 171, 184, 207, 238, 282, 283, 301, 313, 317, 317, 354, 368, 368, 421, 435, 454, 474, 474, 476, 497, 514, 518, 536, 536, 540, 552, 573, 592, 611, 613, 637, 650, 664, 668, 673, 675, 701, 875, 884, 887, 914, 919, 932, 948, 959]}, "(0, ζ, 0)": {"ζ = 0": [0, 0, 0, 89, 110, 119, 120, 120, 122, 139, 141, 144, 147, 156, 168, 184, 188, 214, 262, 263, 275, 299, 325, 339, 352, 369, 371, 377, 395, 424, 447, 451, 451, 461, 474, 482, 524, 532, 540, 544, 549, 561, 573, 598, 619, 642, 643, 654, 654, 662, 704, 709, 861, 876, 888, 913, 917, 917, 948, 963], "ζ = 1/2*": [35, 53, 80, 84, 108, 111, 116, 118, 121, 138, 139, 142, 146, 154, 163, 183, 190, 205, 247, 278, 291, 308, 319, 335, 338, 339, 363, 373, 416, 434, 445, 450, 474, 478, 486, 507, 520, 522, 532, 533, 549, 577, 594, 598, 615, 634, 645, 652, 664, 668, 693, 709, 866, 879, 888, 913, 919, 925, 948, 963], "ζ = 1": [43, 86, 86, 96, 105, 108, 114, 122, 123, 129, 130, 139, 142, 157, 168, 171, 184, 207, 238, 282, 283, 301, 313, 317, 317, 354, 368, 368, 421, 435, 454, 474, 474, 476, 497, 514, 518, 536, 536, 540, 552, 573, 592, 611, 613, 637, 650, 664, 668, 673, 675, 701, 875, 884, 887, 914, 919, 932, 948, 959]}, "(0, 0, ζ)": {"ζ = 0": [0, 0, 0, 89, 110, 119, 120, 120, 122, 139, 141, 144, 147, 156, 168, 184, 188, 214, 262, 263, 275, 299, 325, 339, 352, 369, 371, 377, 395, 424, 447, 451, 451, 461, 474, 482, 524, 532, 540, 544, 549, 561, 573, 598, 619, 642, 643, 654, 654, 662, 704, 709, 861, 876, 888, 913, 917, 917, 948, 963], "ζ = 1/4*": [-120, -46, 50, 55, 71, 104, 109, 114, 120, 122, 138, 138, 147, 152, 153, 160, 166, 194, 255, 276, 291, 299, 303, 328, 335, 344, 353, 373, 399, 406, 423, 435, 438, 459, 461, 468, 499, 528, 535, 542, 545, 556, 578, 583, 585, 594, 634, 647, 650, 653, 696, 697, 863, 874, 892, 911, 918, 921, 959, 974], "ζ = 5/12*": [-203, -150, -130, -64, 78, 92, 92, 102, 107, 107, 139, 140, 143, 147, 147, 152, 167, 186, 253, 272, 292, 292, 295, 324, 330, 346, 358, 358, 361, 392, 400, 408, 411, 419, 460, 463, 465, 468, 533, 540, 541, 545, 590, 591, 593, 594, 632, 641, 648, 655, 688, 692, 867, 871, 897, 904, 921, 922, 974, 981], "ζ = 1/2": [-185, -185, -131, -131, 85, 85, 99, 99, 104, 104, 139, 139, 144, 144, 149, 149, 178, 178, 260, 260, 295, 295, 306, 306, 339, 339, 347, 347, 371, 371, 403, 403, 411, 411, 460, 460, 465, 465, 539, 539, 540, 540, 593, 593, 594, 594, 635, 635, 652, 652, 689, 689, 869, 869, 900, 900, 921, 921, 979, 979]}}, "density_of_states": {"bin_width_cm-1": 50, "percent_of_modes": [1, 5, 13, 8, 0, 6, 7, 5, 6, 7, 7, 7, 5, 6, 1, 0, 0, 4, 6, 3], "percent_imaginary": 3.4}, "mean_frequency_cm-1": null, "zero_point_energy_meV_per_atom": null, "vibrational_entropy_J_per_K_mol_atoms": null, "isochoric_heat_capacity_J_per_K_mol_atoms": null}, "ground_state": {"method": "r²SCAN", "program": "our DFT code", "energy_above_hull_meV_per_atom": 74, "magnetic_order": "none"}, "notes_on_the_results": {"notes": ["The imaginary modes weren't calculated again with more k-points, although too few can make one where the bands are steep.", "There are imaginary modes at 3 of the 6 wavevectors that were calculated. The lowest calculated mode is 185i cm⁻¹ at q = (0, 0, 1/2). It has 56% of its kinetic energy on Hf and 44% on N. N moves furthest. So the crystal, as calculated, would distort at 0 K, unless zero-point motion prevents it. Heat can make such a structure stable, which harmonic phonons can't show.", "The sums over the modes don't count as values, since they need every mode to be real. With every imaginary mode, which is 3.4% of all, taken as a real one of the same size, the sums over the zone give a mean frequency of 431 cm⁻¹, a zero-point energy of 80.2 meV per atom, and at 298 K an entropy of 17.7 and a heat capacity of 17.3 J/(K·mol of atoms). The lowest gap in the spectrum runs from 214 to 238 cm⁻¹."]}, "run_times": {"this_property": ["Our DFT code, r²SCAN single point (20 atoms, 192 k-points): 91 s on 4 vCPUs (Intel Xeon).", "Our DFT code, r²SCAN single point, 145 runs: from 25 s (20 atoms, 192 k-points) to 2.3 min (40 atoms, 96 k-points) on 16 vCPUs, summing to 3.2 h.", "phonopy, phonon spectrum and thermal properties from given force constants (20 atoms): 2 s on 4 vCPUs (AMD EPYC).", "phonopy, phonon density of states from given force constants (20 atoms): 2 s on 4 vCPUs (AMD EPYC).", "phonopy, phonon dispersion from given force constants (20 atoms): 2 s on 4 vCPUs (AMD EPYC).", "Together these used 52 vCPU-hours."]}}